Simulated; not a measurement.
{"formula": "TiSn3O8", "space_group": "Immm", "property": "orbital make-up of the electronic states", "method": {"name": "r²SCAN, with Löwdin's projections of the states", "program": "our DFT code", "known_error": "In our tests on 61 crystals, our DFT code and VASP agreed within 0.05 eV on a centre and 1 point on a share nine times in ten, but another choice of orbitals often changes a share by 10 to 60% of itself, and typically moves a centre by 0.1 eV, or by 0.3 for an early metal's d and 0.7 for a metal's p."}, "notes": ["Our DFT code projects the states on free atoms' orbitals, made orthogonal by Löwdin's method, and our own script averages over energy, so counts and shares are approximate.", "A shell's centre is the mean energy of the middle 80% of its filled states, over all its element's atoms, and its marks are the means around their 10% and 90% points. Its count includes its share of the bonds, so a formally empty shell has one too.", "What a shell has below the lowest energy that is counted, as in the 2s bands of N, O and F, is left out, so its count can be short.", "Energies are from the valence-band top, and states are counted down to −12 eV, or −17 for Sn 5s. A shell may have gaps between its marks, so its centre is a mean and needn't be a level. Weight in a distant band can pull a mark far out, and the centre too.", "The shares of the highest filled and the lowest empty state are means over any states that are degenerate with them. Those within 0.3 eV can differ, since a flatter band nearby can outweigh that state.", "The rest of the states lies in shells that aren't named, such as most elements' outer s, or in no orbital, as between the atoms. Most metals' empty p shells aren't projected on, so their neighbours' counts and shares take in part of that weight.", "These states are calculated without spin–orbit coupling, which would split Sn 5p.", "The remaining notes are on the crystal's structure and ground state.", "The gap in r²SCAN is typically 20 to 30% too narrow, by our tests."], "structure": {"cell": {"a": 6.291, "b": 6.669, "c": 6.681}, "sites": [["Ti", "2a", 0, 0, 0], ["Sn", "2b", 0, 0.5, 0.5], ["Sn", "4f", 0.2492, 0.5, 0], ["O", "4g", 0, 0.2997, 0], ["O", "4h", 0, 0.1964, 0.5], ["O", "8m", 0.2392, 0, 0.1906]], "relaxed_in": "r²SCAN", "starting_structure": "an ordered model of a disordered alloy, made by putting other elements into a structure from the Materials Project or the Crystallography Open Database and relaxing it with the learned potential PET-OMat"}, "values": {"filled_shells": {"Ti 3d": {"electrons_per_atom": 1.9, "centre_eV": -3.31, "lower_mark_eV": -5.5, "upper_mark_eV": -1.6}, "Sn 5s": {"electrons_per_atom": 0.6, "centre_eV": -6.69, "lower_mark_eV": -7.7, "upper_mark_eV": -4.6}, "Sn 5p": {"electrons_per_atom": 0.9, "centre_eV": -4.07, "lower_mark_eV": -5.6, "upper_mark_eV": -2.3}, "O 2p": {"electrons_per_atom": 5.0, "centre_eV": -2.53, "lower_mark_eV": -5.6, "upper_mark_eV": -0.8}}, "shares_within_0.3_eV_of_the_valence_band_top_percent": {"O 2p": 98, "the rest": 1}, "shares_within_0.3_eV_of_the_conduction_band_bottom_percent": {"Ti 3d": 78, "Sn 5s": 13, "O 2p": 5, "Sn 5p": 1, "the rest": 3}, "shares_of_the_highest_filled_state_percent": {"O 2p": 99}, "shares_of_the_lowest_empty_state_percent": {"Ti 3d": 77, "Sn 5s": 18, "O 2p": 1, "the rest": 4}}, "ground_state": {"method": "r²SCAN", "program": "our DFT code", "energy_above_hull_meV_per_atom": 28, "magnetic_order": "none"}, "run_times": {"this_property": ["Our DFT code, r²SCAN single point with density of states (12 atoms, 6×6×6 k-mesh, 12×12×12 k-mesh for the density of states): 16 s on 16 vCPUs (AMD EPYC)."]}}